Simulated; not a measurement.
{"formula": "Ba3Au2Zn3", "space_group": "Cmcm", "property": "Bader charges", "method": {"name": "r²SCAN, with Bader's analysis of the density", "program": "our DFT code", "known_error": "In our tests on over 100 crystals, our DFT code's and VASP's mean charges of an element differed by 0.01 e in the median, and by about 0.3 e at most, in perchlorates, where our DFT code's match a calculation with all the electrons."}, "notes": ["Sites are numbered by element in the order of the structure's list, and are given only where an element's atoms differ by 0.05 e or more.", "A Bader charge is not an oxidation state: in a salt it's usually smaller, and in an alloy it also counts how the atoms share the space.", "Our own script averages the atoms' charges, and gives any maximum of the density on a bond between two like atoms of a non-metal or metalloid to those atoms.", "Electrons between the atoms, as in an electride, count as an atom's unless the density has a maximum there.", "The values leave out spin–orbit coupling."], "values": {"mean_charges_e": {"Ba": 1.19, "Au": -1.22, "Zn": -0.38}, "charges_of_unlike_sites_e": {"Ba1": 1.15, "Ba2": 1.22, "Zn1": -0.57, "Zn2": -0.29}, "mean_basin_volumes_Å3": {"Ba": 30.3, "Au": 33.8, "Zn": 27.0}}, "structure": {"cell": {"a": 4.604, "b": 12.019, "c": 17.307}, "sites": [["Ba", "4c", 0, 0.0706, 0.25], ["Ba", "8f", 0, 0.3583, 0.0914], ["Au", "8f", 0, 0.351, 0.6157], ["Zn", "4c", 0, 0.7734, 0.25], ["Zn", "8f", 0, 0.0754, 0.0539]], "relaxed_in": "r²SCAN", "starting_structure": "a calculated one from the Alexandria database"}, "ground_state": {"method": "r²SCAN", "program": "our DFT code", "energy_above_hull_meV_per_atom": 36, "magnetic_order": "none"}, "run_times": {"this_property": ["Our DFT code, r²SCAN single point with Bader charges (16 atoms, 192 k-points): 23 s on 16 vCPUs (AMD EPYC)."]}}